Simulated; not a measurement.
{"formula": "Ni2PtAl", "space_group": "I-4m2", "property": "magnetocrystalline anisotropy and orbital moments", "method": {"name": "r²SCAN with spin–orbit coupling, in the projected form, by second variation, summed by tetrahedra", "program": "dft", "known_error": "On 20 ferromagnetic metals in our tests, given their measured structures and orders, it had the measured easy direction for 16 and the anisotropy constant within a factor of two for 10, but another order can reverse its sign. r²SCAN has no unique form for spins that can tilt. On 60 random magnets with small cells, in the DFT code but with smearing, older PAW data and coarser k-meshes, the spin–orbit part in its multicollinear form, which we trust less, differed from the projected form's by a median of 21%, and had the other sign for 6. In the projected form, second variation came within 10% of self-consistent runs for 56 of the 58 of those that had both."}, "notes": ["The anisotropy field is 2K/M, the magnetic hardness is √(K/μ₀M²), and the bound on the energy product is for a coercivity as large as that field.", "With so heavy an element, second variation can be a third off a self-consistent result.", "The anisotropy is for 0 K, and includes the dipolar energy. We haven't tested the orbital moments against measurements.", "An element's sites are numbered as they come in the structure.", "The remaining notes are on the crystal's structure and ground state.", "r²SCAN can give a metal moments that are too large, or that the real one lacks, and can choose the wrong order."], "values": {"anisotropy_constant_MJ_per_m3": 2.56, "anisotropy_energy_meV_per_magnetic_atom": 0.4, "easy_axis": "c", "direction_is_clear_of_the_k_point_error": true, "anisotropy_field_T": 28, "magnetic_hardness_parameter": 7.74, "bound_on_the_energy_product_kJ_per_m3": 11, "spin_magnetisation_T": 0.23, "orbital_moments_μB": {"spins along c": {"Ni1": 0.013, "Ni2": 0.016, "Pt": 0.053, "Al": -0.002}, "spins along a": {"Ni1": 0.014, "Ni2": 0.027, "Pt": 0.034, "Al": -0.002}}}, "structure": {"cell": {"a": 3.744, "c": 7.078}, "sites": [["Ni", "2a", 0, 0, 0], ["Ni", "2c", 0, 0.5, 0.25], ["Pt", "2b", 0, 0, 0.5], ["Al", "2d", 0, 0.5, 0.75]], "relaxed_in": "r²SCAN", "starting_structure": "a calculated one from the Alexandria database"}, "ground_state": {"method": "r²SCAN", "program": "dft", "energy_above_hull_meV_per_atom": 47, "magnetic_order": "ferromagnetic"}, "notes_on_the_results": {"notes": ["Spin–orbit coupling is added to the collinear state by second variation. In r²SCAN the spin moments within atomic spheres are Ni1 0.38, Ni2 0.62, Pt 0.11 μB.", "The easy axis is c. Spins at right angles to it, along a, cost 0.396 meV per magnetic atom more, so K = 2.56 MJ/m³, to within about 0.30 from the k-points and how they are summed.", "In meV per magnetic atom, the energy along a less that along c is made of +0.303 from spin–orbit coupling in second variation with smearing, +0.092 from removing the smearing and +0.000 from the dipolar fields between the atoms (without a sample's shape). Half the change in each element's spin–orbit energy is Ni +0.132, Pt +0.151, Al +0.001. That splits what two elements cause together equally between them, and would add up to the first part if second order were exact.", "Orbital moments are means over a site's atoms, projected on orthogonalised (Löwdin) atomic orbitals, in second variation, and positive where parallel to the atom's spin.", "The dipolar part is summed over the spin density of the run without spin–orbit coupling. It leaves out each atom's field on itself, taking an atom to be all the points that lie nearest to it.", "In its projected form, r²SCAN sees the spin density only along the direction that is being tested, so a tilt of the spins away from that direction has no exchange field.", "By the DFT code's own check, the state without spin–orbit coupling may be unstable. No lower one was sought, and it could have another anisotropy.", "The finest k-mesh has 23,328 points. The directions' energies are summed on it by tetrahedra, which have no smearing but converge more slowly with the k-mesh. The density, the spin and orbital moments and the elements' shares have a Gaussian smearing of 0.1 eV. The PAW data and the cutoff, of 627 eV, are the defaults of the DFT code.", "The remaining notes are on the crystal's structure and ground state.", "The crystal lies 47 meV per atom above another structure of this formula, one built by analogy with a form of Ni₂PtGa, in space group P4/mmm."]}, "run_times": {"this_property": ["r²SCAN single point (4 atoms, 864 k-points, spin-polarised): 17 s on 4 vCPUs (Intel Xeon).", "NumPy and SciPy, dipolar sum over the spin density: 2 s on 4 vCPUs (Intel Xeon).", "r²SCAN single point with force-theorem magnetic anisotropy, continued from the converged state, 2 runs (4 atoms, 864 k-points, spin-polarised): 1.9 min (6,912-point k-mesh for the non-self-consistent bands) and 3.9 min (23,328-point k-mesh for the non-self-consistent bands) on 4 vCPUs (Intel Xeon).", "Together these used 24 vCPU-minutes."]}}